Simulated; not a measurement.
{"formula": "Rb2PbNpO6", "space_group": "Fm-3m", "property": "relaxed structure and formation energy", "method": {"name": "r²SCAN", "program": "dft", "known_error": "On compounds of Pa to Cm in our tests, with or without rVV10, it missed over 50 measured formation enthalpies by 0.07 to 0.08 eV per atom and 147 volumes by 2.2% on average."}, "notes": ["A learned potential took the relaxation's first steps, and DFT finished it. No distortion of lower symmetry was looked for, except any that an order of spins or orbitals brings, so the crystal may be unstable against one.", "The values with spin–orbit coupling rest on a further run, with no atom moved and the spins started along c. All the others leave it out. With Pa to Cm we haven't tested the coupling's effect on the formation energy against measurement, and it can differ much between functionals and between programs.", "The hull is built from a list of measured and predicted phases of these elements, in the same method. Most of those were relaxed by a learned potential and then loosely by DFT, which in a few left the potential's cell as it was.", "In our tests the cohesive energies of Th to Cm missed by up to 1 eV per atom.", "Without spin–orbit coupling, which lowers free atoms of Tl, Pb, Bi and Po, the cohesive energy is too high.", "The formation energy is relative to bcc Rb, fcc Pb, α-Np and O₂ molecules.", "Our list of phases has no other structure of this formula, so none was compared.", "A partly filled 5f shell has several states in r²SCAN, and a calculation can end in one that is up to 0.1 eV per atom above the lowest, with another gap and another ranking of the magnetic orders.", "The moments on neptunium are the spins alone, without the orbital moment, which opposes the spin and is usually as large or larger. The real moments on neptunium, and their order, may be quite different, or they may vanish.", "Neptunium has no stable isotope, so this crystal is radioactive.", "Its gap is called direct or indirect in the zone of the magnetic cell, which is twice as large as the crystal's primitive cell and folds its bands. r²SCAN puts the filled 5f levels of neptunium too high and the empty ones too low, so the real gap may be much wider than r²SCAN's, as it was by 1.5 to 2 eV in our tests of three dioxides.", "r²SCAN can choose the wrong magnetic order, or give one to a crystal that really has none."], "values": {"formation_energy_eV_per_atom": -2.163, "energy_above_hull_meV_per_atom": 22, "cohesive_energy_eV_per_atom": 4.73, "band_gap_eV": 1.25, "gap_is_direct": true, "least_direct_gap_eV": 1.25, "density_g_per_cm3": 7.63, "volume_Å3_per_atom": 15.48, "magnetic_order": "antiferromagnetic", "kind_of_order_is_decided_in_this_method": true, "net_moment_μB_per_formula_unit": 0.0, "formation_energy_with_spin_orbit_eV_per_atom": -2.163, "band_gap_with_spin_orbit_eV": 1.17, "dimensions_of_bonding": 3, "is_polar": false, "nearest_neighbours_Å": {"Np–O": 2.06, "Pb–O": 2.2, "Rb–O": 3.01}, "neighbours": {"Rb": "12 O at 3.01 Å [RbO₁₂ cuboctahedron]", "Pb": "6 O at 2.20 Å [PbO₆ octahedron]", "Np": "6 O at 2.06 Å [NpO₆ octahedron]", "O": "1 Np at 2.06 Å, 1 Pb at 2.20 Å and 4 Rb at 3.01 Å"}, "shortest_distances_of_other_pairs_Å": {"Rb–Pb": 3.69, "Rb–Np": 3.69}, "lowest_mixture_of_other_formulas": [{"formula": "Rb2NpO4", "space_group": "I4/mmm", "share_of_atoms": 0.7, "formation_energy_eV_per_atom": -2.708, "structure_is_from": "the Materials Project"}, {"formula": "PbO2", "space_group": "P4_2/mnm", "share_of_atoms": 0.3, "formation_energy_eV_per_atom": -0.964, "structure_is_from": "the Materials Project"}], "energy_above_that_mixture_meV_per_atom": 22}, "structure": {"cell": {"a": 8.524}, "sites": [["Rb", "8c", 0.25, 0.25, 0.25], ["Pb", "4a", 0, 0, 0], ["Np", "4b", 0.5, 0.5, 0.5], ["O", "24e", 0.258, 0, 0]], "relaxed_in": "r²SCAN", "before_relaxation": {"source": "a calculated one from the Alexandria database", "space_group": "Fm-3m", "cell": {"a": 8.841}, "sites": [["Rb", "8c", 0.25, 0.25, 0.25], ["Pb", "4a", 0, 0, 0], ["Np", "4b", 0.5, 0.5, 0.5], ["O", "24e", 0.2711, 0, 0]]}}, "notes_on_the_results": {"notes": ["Through its 6 O, Pb shares corners with 6 Np. Through its 6 O, Np shares corners with 6 Pb. That count leaves out Rb."]}, "run_times": {"relaxation_and_ground_state": ["The learned potential PET-OMat, first guess at the structure, which DFT may not use (10 atoms): 11 s on 4 vCPUs (AMD EPYC).", "r²SCAN single point, 8 runs: from 4 s (10 atoms, 4×4×4 k-mesh, light settings) to 62 s (20 atoms, 108 k-points, spin-polarised) on 4 vCPUs (Intel Xeon), summing to 3.2 min.", "r²SCAN single point, 2 runs (20 atoms, 32 k-points, spin-polarised, light settings): 9 to 13 s each on 16 vCPUs (AMD EPYC).", "r²SCAN relaxation (10 atoms, 6×6×6 k-mesh, spin-polarised, 9 steps): 21 s on 16 vCPUs (AMD EPYC).", "r²SCAN single point with band energies, 2 runs (20 atoms, 108 k-points, spin-polarised): 28 s (bands at 66 k-points) and 34 s (bands at 43 k-points) on 16 vCPUs (Intel Xeon).", "r²SCAN single point with band energies (20 atoms, 36 k-points, bands at 12 k-points, spin-polarised): 42 s on 4 vCPUs (Intel Xeon).", "r²SCAN+SOC single point with band energies (20 atoms, 36 k-points, bands at 12 k-points): 1.8 min on 16 vCPUs (Intel Xeon).", "Together these used 72 vCPU-minutes."]}}